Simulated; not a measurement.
{"formula": "C6H6N4NiS2", "space_group": "P2_12_12_1", "property": "relaxed structure and formation energy", "method": {"name": "r²SCAN+rVV10", "program": "dft", "known_error": "On molecular and organic crystals with hydrogen in our tests, none with a Hubbard U, it put 14 formation energies 0.1 eV per atom below their measured enthalpies, and made volumes 5% too small, on average. Its competing phases and elements may have used any of our builds. Put on one zero, their energies agreed within 0.13 meV per atom in nine of ten, but about one magnetic run in fifty ended in another state."}, "notes": ["The hull is built from a list of measured and predicted phases of these elements, in the same method. Most of those were relaxed by a learned potential and then loosely by DFT, which in a few left the potential's cell as it was.", "In our tests the cohesive energies of 22 transition metals missed by 0.4 eV per atom on average, and a compound carries its elements' errors in proportion.", "The formation energy leaves out zero-point energy, which matters with so much hydrogen.", "An organic compound can lie far above the hull and still keep, since its bonds change only over high barriers.", "The groups are judged by their atoms' distances, and leave out bonds to metals.", "A label such as C1 counts that element's sites, in the structure's order.", "The formation energy is relative to ferromagnetic fcc Ni, graphite, N₂ molecules, H₂ molecules and orthorhombic S₈.", "Our list of phases has no other structure of this formula, so none was compared.", "Without a U, the gap in r²SCAN+rVV10 of a compound with moments on an open d shell can be several times too narrow.", "r²SCAN+rVV10 can choose the wrong magnetic order, or give one to a crystal that really has none."], "caution": "Some of these results are doubtful; see the notes after them.", "values": {"formation_energy_eV_per_atom": 0.025, "energy_above_hull_meV_per_atom": 266, "cohesive_energy_eV_per_atom": 4.74, "band_gap_eV": 2.21, "gap_is_direct": false, "least_direct_gap_eV": 2.32, "density_g_per_cm3": 1.83, "volume_Å3_per_atom": 12.29, "magnetic_order": "ferromagnetic", "kind_of_order_is_decided_in_this_method": true, "net_moment_μB_per_formula_unit": 2.0, "covalent_groups_of_non_metals_per_formula_unit": {"CNS": 2, "C2H3N": 2}, "dimensions_of_bonding": 3, "is_polar": false, "nearest_neighbours_Å": {"C–H": 1.09, "C–N": 1.15, "C–S": 1.63, "Ni–N": 1.99}, "neighbours": {"Ni": "4 N (2 at 1.99, 1 at 2.02 and 1 at 2.03 Å) and 2 S at 2.51 and 2.53 Å [NiN₄S₂ octahedron]", "C1 and C5": "1 N at 1.17 Å and 1 S at 1.63 Å (N–C–S 178 to 179°)", "C2 and C4": "3 H at 1.09 Å and 1 C at 1.44 Å", "C3 and C6": "1 N at 1.15 Å and 1 C at 1.44 Å (N–C–C 178 to 179°)", "N1, N2, N3 and N4": "1 C at 1.15 to 1.17 Å and 1 Ni at 1.99 to 2.03 Å (C–N–Ni 168 to 176°)", "H1, H2, H3, H4, H5 and H6": "1 C at 1.09 Å", "S1 and S2": "1 C at 1.63 Å and 1 Ni at 2.51 to 2.53 Å (C–S–Ni 97 to 98°)"}, "lowest_mixture_of_other_formulas": [{"formula": "C3H6N6", "space_group": "P2_1/c", "share_of_atoms": 0.439, "formation_energy_eV_per_atom": -0.23}, {"formula": "C", "share_of_atoms": 0.228}, {"formula": "(NH4)2S", "space_group": "Fm-3m", "share_of_atoms": 0.193, "formation_energy_eV_per_atom": -0.377, "structure_is_from": "OQMD"}, {"formula": "NiS2", "space_group": "Pa-3", "share_of_atoms": 0.079, "formation_energy_eV_per_atom": -0.46, "structure_is_from": "the Materials Project"}, {"formula": "Ni3S4", "space_group": "Fd-3m", "share_of_atoms": 0.061, "formation_energy_eV_per_atom": -0.506, "structure_is_from": "the Materials Project"}], "energy_above_that_mixture_meV_per_atom": 266}, "measured": ["Measured at an unlisted temperature: a = 9.067 Å, b = 9.121 Å and c = 12.070 Å (Wöhlert et al., Acta Crystallographica E, 2011; COD 2229411). The relaxed volume is 6.4% smaller. In the measured cell, the relaxed fractional coordinates put every atom but H within 0.12 Å of its measured place, and every H within 0.24 Å. A measured place of H is often rough, above all where it was found with X-rays, which hardly see H and put it too near the atom that it is bonded to.", "Measured: volume 13.13 Å³/atom (293 K, diffraction)."], "structure": {"cell": {"a": 8.855, "b": 8.934, "c": 11.81}, "sites": [["Ni", "4a", 0.102, 0.1624, 0.1274], ["C", "4a", 0.0439, 0.3413, 0.3559], ["C", "4a", 0.0674, 0.5685, 0.8759], ["C", "4a", 0.0772, 0.9948, 0.629], ["C", "4a", 0.194, 0.3627, 0.6317], ["C", "4a", 0.2225, 0.8035, 0.3937], ["C", "4a", 0.248, 0.487, 0.1243], ["N", "4a", 0.0017, 0.9632, 0.1332], ["N", "4a", 0.0981, 0.7643, 0.3787], ["N", "4a", 0.1938, 0.9387, 0.6328], ["N", "4a", 0.2042, 0.366, 0.1208], ["H", "4a", 0.0694, 0.642, 0.9498], ["H", "4a", 0.0852, 0.6352, 0.7996], ["H", "4a", 0.0743, 0.3676, 0.654], ["H", "4a", 0.1573, 0.4855, 0.8839], ["H", "4a", 0.2055, 0.3053, 0.5504], ["H", "4a", 0.2573, 0.3011, 0.6959], ["S", "4a", 0.1089, 0.1711, 0.3416], ["S", "4a", 0.1025, 0.147, 0.9154]], "relaxed_in": "r²SCAN+rVV10", "before_relaxation": {"source": "a measured one from the Crystallography Open Database", "space_group": "P2_12_12_1", "cell": {"a": 9.067, "b": 9.121, "c": 12.07}, "sites": [["Ni", "4a", 0.1017, 0.1668, 0.129], ["C", "4a", 0.0391, 0.3496, 0.3516], ["C", "4a", 0.0579, 0.5633, 0.877], ["C", "4a", 0.083, 0.9893, 0.632], ["C", "4a", 0.1891, 0.3669, 0.6278], ["C", "4a", 0.2172, 0.8028, 0.3981], ["C", "4a", 0.2491, 0.4861, 0.1242], ["N", "4a", 0.007, 0.9665, 0.1373], ["N", "4a", 0.0983, 0.7638, 0.3831], ["N", "4a", 0.1935, 0.9326, 0.638], ["N", "4a", 0.2036, 0.3707, 0.1218], ["H", "4a", 0.0575, 0.6256, 0.9411], ["H", "4a", 0.0743, 0.6215, 0.8119], ["H", "4a", 0.0866, 0.3723, 0.6472], ["H", "4a", 0.1351, 0.492, 0.8839], ["H", "4a", 0.1993, 0.3215, 0.5565], ["H", "4a", 0.2407, 0.3098, 0.6823], ["S", "4a", 0.1046, 0.1826, 0.3386], ["S", "4a", 0.1113, 0.1475, 0.9199]]}}, "notes_on_the_results": {"notes": ["DFT reaches this structure both by itself and after a learned potential has taken the relaxation's first steps. No distortion of lower symmetry was looked for, except any that an order of spins or orbitals brings, so the crystal may be unstable against one.", "Its volume ends 6% smaller than in the measured structure from which it began.", "The relaxed crystal is itself among the listed phases, and the Materials Project or the COD lists a sample in its space group.", "The band gap runs from the top of the valence bands at a point near k = (0, 0, 0.39) in the majority spin to the bottom of the conduction bands at a point near k = (0.33, 0, 0) in the other. The least direct gap within one spin lies at Γ. Here k is in the reciprocal axes of the conventional cell."]}, "run_times": {"relaxation_and_ground_state": ["The learned potential PET-OMat, first guess at the structure, which DFT may not use (76 atoms): 21 s on 4 vCPUs (Intel Xeon).", "r²SCAN+rVV10 single point, 20 runs: from 12 s (76 atoms, 8 k-points, light settings) to 2.9 min (152 atoms, 32 k-points, spin-polarised) on 16 vCPUs (AMD EPYC), summing to 12 min.", "r²SCAN+rVV10 relaxation, 3 runs (76 atoms, spin-polarised): from 34 s (8 k-points, 6 steps) to 46 s (8 k-points, 8 steps) on 16 vCPUs (AMD EPYC), summing to 1.9 min.", "r²SCAN+rVV10 single point with band energies, 3 runs (76 atoms, 64 k-points, spin-polarised): from 69 s (bands at 7 k-points) to 2.2 min (bands at 48 k-points) on 16 vCPUs (AMD EPYC), summing to 5.4 min.", "Together these used 5.2 vCPU-hours."]}}